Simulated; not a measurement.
{"formula": "Mg4Ag3Ga5", "space_group": "P-1", "property": "Bader charges", "method": {"name": "r²SCAN, with Bader's analysis of the density", "program": "our DFT code", "known_error": "In our tests on over 100 crystals, our DFT code's and VASP's mean charges of an element differed by 0.01 e in the median, and by about 0.3 e at most, in perchlorates, where our DFT code's match a calculation with all the electrons."}, "notes": ["Sites are numbered by element in the order of the structure's list, and are given only where an element's atoms differ by 0.05 e or more.", "A Bader charge is not an oxidation state: in a salt it's usually smaller, and in an alloy it also counts how the atoms share the space.", "Our own script averages the atoms' charges, and gives any maximum of the density on a bond between two like atoms of a non-metal or metalloid to those atoms.", "Electrons between the atoms, as in an electride, count as an atom's unless the density has a maximum there."], "values": {"mean_charges_e": {"Mg": 1.54, "Ag": -0.85, "Ga": -0.72}, "charges_of_unlike_sites_e": {"Ag1": -0.78, "Ag2": -0.88, "Ga1": -0.58, "Ga2": -0.94, "Ga3": -0.57}, "mean_basin_volumes_Å3": {"Mg": 7.1, "Ag": 24.5, "Ga": 24.1}}, "structure": {"cell": {"a": 5.491, "b": 6.351, "c": 6.613, "alpha": 101.57, "beta": 98.3, "gamma": 92.9}, "sites": [["Mg", "2i", 0.2049, 0.2213, 0.7114], ["Mg", "2i", 0.3336, 0.3652, 0.2739], ["Ag", "1a", 0, 0, 0], ["Ag", "2i", 0.3175, 0.889, 0.3499], ["Ga", "1d", 0.5, 0, 0], ["Ga", "2i", 0.1506, 0.6819, 0.6121], ["Ga", "2i", 0.2156, 0.6252, 0.9863]], "relaxed_in": "r²SCAN", "starting_structure": "a calculated one from the Alexandria database"}, "ground_state": {"method": "r²SCAN", "program": "our DFT code", "energy_above_hull_meV_per_atom": 75, "magnetic_order": "none"}, "run_times": {"this_property": ["Our DFT code, r²SCAN single point with Bader charges (12 atoms, 420 k-points): 31 s on 16 vCPUs (AMD EPYC)."]}}